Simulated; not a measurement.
{"formula": "TiIr3", "space_group": "Pm-3m", "property": "shifts of the vibrations at Γ with pressure", "method": {"name": "harmonic modes at Γ, from force constants by perturbation theory in r²SCAN, in cells with 2% less and more volume, with the shape and atoms relaxed", "program": "The DFT code, with our own scripts for the modes and their slopes", "known_error": "In our only test on a metal, Sb, the slope was nearly twice the measured one, while in 14 insulators without moments, half of 62 measured slopes, all under 10 cm⁻¹ per GPa, were met within 0.4."}, "notes": ["A Grüneisen parameter is −d ln ν/d ln V, and a slope is that times the frequency over the bulk modulus, both at zero pressure and 0 K.", "In our tests, two codes' Grüneisen parameters differed by up to 0.15 for lines above 170 cm⁻¹, and mostly by up to 0.4 for those from 90 to 150, and none under 90 was compared. For a line near 90 cm⁻¹ that pressure softens fast, they were −5.9 and −4.4.", "The k-points can move a metal's low modes far: in our tests a denser mesh raised one by half in one metal, and made a large imaginary one real in another.", "The values leave out spin–orbit coupling."], "caution": "Some of these results are doubtful; see the notes after them.", "structure": {"cell": {"a": 3.851}, "sites": [["Ti", "1a", 0, 0, 0], ["Ir", "3c", 0, 0.5, 0.5]], "relaxed_in": "r²SCAN", "starting_structure": "a measured one from the Crystallography Open Database"}, "values": {"highest_mode_slope_cm-1_per_GPa": 2.2, "highest_mode_gruneisen_parameter": 3.31, "least_gruneisen_parameter_of_modes_from_50_cm-1": 2.6, "modes": [{"frequency_cm-1": 129, "symmetry": "T2u", "allowed_in": "neither Raman nor infrared", "gruneisen_parameter": 2.6, "slope_cm-1_per_GPa": 1.0, "kinetic_energy_and_motion": "Ir 100%"}, {"frequency_cm-1": 168, "symmetry": "T1u", "allowed_in": "infrared", "gruneisen_parameter": 2.8, "slope_cm-1_per_GPa": 1.4, "kinetic_energy_and_motion": "Ir 96%"}, {"frequency_cm-1": 209, "symmetry": "T1u", "allowed_in": "infrared", "gruneisen_parameter": 3.31, "slope_cm-1_per_GPa": 2.2, "kinetic_energy_and_motion": "Ti 89%"}], "bulk_modulus_GPa": 319}, "ground_state": {"method": "r²SCAN", "program": "dft", "energy_above_hull_meV_per_atom": 0, "magnetic_order": "none"}, "notes_on_the_results": {"notes": ["If it's really a metal, free electrons largely hide the infrared lines.", "A separate calculation of its harmonic spectrum, by frozen waves, found no imaginary mode at its own wavevectors.", "The remaining notes are on the crystal's structure and ground state.", "Learned potentials relaxed some other structures of this formula and put them higher, and DFT didn't calculate them, so one may still be lower."]}, "run_times": {"this_property": ["r²SCAN relaxation in a fixed cell, 3 runs (4 atoms, 3,456 k-points, 1 step): 6 s each on 4 vCPUs (AMD EPYC), summing to 18 s.", "r²SCAN DFPT Γ-point phonons with their ground state, 3 runs (4 atoms, 3,456 k-points): 80 s to 3.6 min each on 16 vCPUs (AMD EPYC), summing to 8.3 min.", "Together these used 2.2 vCPU-hours."]}}